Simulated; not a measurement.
{"formula": "La2Ni4GaGe3", "space_group": "P-4m2", "property": "orbital make-up of the electronic states", "method": {"name": "r²SCAN, with Löwdin's projections of the states", "program": "our DFT code", "known_error": "In our tests on 61 crystals, our DFT code and VASP agreed within 0.05 eV on a centre and 1 point on a share nine times in ten, but another choice of orbitals often changes a share by 10 to 60% of itself, and typically moves a centre by 0.1 eV, or by 0.3 for an early metal's d and 0.7 for a metal's p."}, "notes": ["Our DFT code projects the states on free atoms' orbitals, made orthogonal by Löwdin's method, and our own script averages over energy, so counts and shares are approximate.", "A shell's centre is the mean energy of the middle 80% of its filled states, over all its element's atoms, and its marks are the means around their 10% and 90% points. Its count includes its share of the bonds, so a formally empty shell has one too.", "Energies are from the Fermi level, and states are counted down to −12 eV, or −17 for La 5d, Ga 4s, Ga 4p, Ge 4s and Ge 4p. A shell may have gaps between its marks, so its centre is a mean and needn't be a level. Weight in a distant band can pull a mark far out, and the centre too.", "Densities of states are of both spins, and are converged to about 5%, except beside narrow peaks and in dips. Those at the Fermi level are averaged over about 0.1 eV, so beside a steep edge they take in its tail.", "The rest of the states lies in shells that aren't named, such as most elements' outer s, or in no orbital, as between the atoms. Most metals' empty p shells aren't projected on, so their neighbours' counts and shares take in part of that weight.", "The d shell of La is wide enough to take in part of the neighbours' states, so its weight in the filled states and at the Fermi level can be too high.", "The f shell of La is empty in the free atom, so its count is mixed in from other states, and its weight in the filled states and at the Fermi level depends much on the projection."], "values": {"filled_shells": {"La 5d": {"electrons_per_atom": 2.3, "centre_eV": -2.74, "lower_mark_eV": -8.1, "upper_mark_eV": -0.3}, "La 4f": {"electrons_per_atom": 0.2, "centre_eV": -1.83, "lower_mark_eV": -4.9, "upper_mark_eV": -0.3}, "Ni 3d": {"electrons_per_atom": 8.9, "centre_eV": -1.91, "lower_mark_eV": -3.2, "upper_mark_eV": -0.9}, "Ga 4s": {"electrons_per_atom": 1.2, "centre_eV": -6.5, "lower_mark_eV": -9.4, "upper_mark_eV": -2.4}, "Ga 4p": {"electrons_per_atom": 2.2, "centre_eV": -3.28, "lower_mark_eV": -10.1, "upper_mark_eV": -0.4}, "Ge 4s": {"electrons_per_atom": 1.4, "centre_eV": -8.89, "lower_mark_eV": -10.1, "upper_mark_eV": -4.8}, "Ge 4p": {"electrons_per_atom": 3.0, "centre_eV": -3.09, "lower_mark_eV": -6.1, "upper_mark_eV": -0.7}}, "states_at_the_fermi_level_per_eV_per_atom": 0.7, "mean_states_per_eV_per_atom_in_ranges_from_the_fermi_level": {"−1.5 to 0 eV": 0.89, "−0.3 to 0 eV": 0.71, "0 to 0.3 eV": 0.61, "0 to 1.5 eV": 0.42}, "shares_at_the_fermi_level_percent": {"Ni 3d": 40, "La 5d": 22, "Ge 4p": 20, "Ga 4p": 7, "La 4f": 2, "Ge 4s": 1, "the rest": 6}, "states_at_the_fermi_level_per_eV_per_atom_of_its_element": {"La 5d": 0.79, "La 4f": 0.083, "Ni 3d": 0.71, "Ga 4s": 0.035, "Ga 4p": 0.51, "Ge 4s": 0.031, "Ge 4p": 0.48}}, "structure": {"cell": {"a": 4.187, "c": 9.756}, "sites": [["La", "2g", 0, 0.5, 0.2478], ["Ni", "1a", 0, 0, 0], ["Ni", "1b", 0.5, 0.5, 0], ["Ni", "2g", 0, 0.5, 0.6278], ["Ga", "1c", 0.5, 0.5, 0.5], ["Ge", "1d", 0, 0, 0.5], ["Ge", "2g", 0, 0.5, 0.8763]], "relaxed_in": "r²SCAN", "starting_structure": "a calculated one from the Alexandria database"}, "ground_state": {"method": "r²SCAN", "program": "our DFT code", "energy_above_hull_meV_per_atom": 0, "magnetic_order": "none"}, "notes_on_the_results": {"notes": ["Within 1.5 eV of the Fermi level the density of states, per eV and atom and averaged over about 0.1 eV, is highest (2.13) at the lower end of that range. Within 1.5 eV of the Fermi level it is lowest (0.23) at the upper end of that range."]}, "run_times": {"this_property": ["Our DFT code, r²SCAN single point with density of states (10 atoms, 324 k-points, 1,792-point k-mesh for the density of states): 34 s on 16 vCPUs (AMD EPYC)."]}}